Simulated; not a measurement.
{"formula": "TiNbMoGa", "space_group": "P4mm", "property": "optical response and colour of a metal", "method": {"name": "r²SCAN", "program": "dft", "known_error": "In our tests on 21 metals, its reflectance near 633 nm missed the measured one by 4 percentage points in the median, but by 19 to 28 in copper, TiN and AuAl₂, and in an earlier test by 38 in VN."}, "notes": ["The spectrum is that of independent particles, without local fields or spin–orbit coupling. The free electrons' damping isn't calculated, but taken as 0.1 eV. The transitions between bands are smeared by 0.1 eV, and their lifetimes, which would smooth peaks and dips, are left out.", "A reflectance is a flat surface's at normal incidence, and the colour is that of its mirror reflection in daylight. They and ε are means over polarisations. The film is free-standing and has that mean ε, and the sunlight is AM1.5G. The sphere is far smaller than the wavelength, and a value for a range is a mean over photon energy.", "The lowest plasmon is taken as the first energy at which ε₁ rises through zero with an ε₂ under 2, or under 5 if that zero is sharp. The strongest peak of energy loss can lie far higher. Over 8 eV ε₁ often grazes zero, so the plasmon can be many eV wide, and another zero could have counted. Its energy hasn't been tested against measurement."], "structure": {"cell": {"a": 3.276, "c": 6.015}, "sites": [["Ti", "1a", 0, 0, 0], ["Nb", "1a", 0, 0, 0.4883], ["Mo", "1b", 0.5, 0.5, 0.2421], ["Ga", "1b", 0.5, 0.5, 0.7517]], "relaxed_in": "r²SCAN", "starting_structure": "a calculated one from the Alexandria database"}, "values": {"unscreened_plasma_energy_of_free_electrons_eV": 2.96, "polarisation_of_plasmon_and_onset": "none, as they are those of the mean ε", "lowest_plasmon_eV": 20.16, "interband_onset_eV": null, "reflectance_percent": {"450 nm": 58, "550 nm": 57, "633 nm": 58, "650 nm": 58}, "permittivity_at_633_nm": {"ε1": 8.8, "ε2": 32}, "interband_ε2": {"0.5 eV": 43, "0.75 eV": 46, "1 eV": 45, "1.25 eV": 40, "1.5 eV": 34, "2 eV": 32, "3 eV": 22, "5 eV": 13}, "colour_CIELAB": {"L*": 81, "a*": 0, "b*": 0, "C*": 1}, "sunlight_absorbed_by_an_opaque_piece_percent": 41, "daylight_through_a_10_nm_film_percent": 14, "width_of_hyperbolic_range_eV": 0.0, "absorption_of_a_small_sphere_in_water_um2_per_um3": {"400 to 700 nm": 9.1, "700 to 1350 nm": 3.1}, "mean_interband_ε2_from_800_to_2500_nm": 42}, "ground_state": {"method": "r²SCAN", "program": "dft", "energy_above_hull_meV_per_atom": 27, "magnetic_order": "none"}, "notes_on_the_results": {"notes": ["The free electrons' plasma energy is 2.96 eV (3.0 across c and 2.9 along c). The mean ε₁ first rises through zero at 0.34 eV, but with an ε₂ of 53 that is too damped to count as a plasmon. The lowest zero that is sharp, or has little loss, is the plasmon at 20.16 eV.", "Up to 8 eV, the mean ε₂ of the transitions between bands has a local peak of 47 at 0.8 eV. It is already over 1 at 0.3 eV, the lowest energy that is looked at, so no onset is given. A clear window, in which it stays under 1 just above the plasmon, is looked for only where the plasmon lies under 5 eV.", "The absorption of a small sphere of it in water has no strong, clear peak between 0.5 and 5 eV, but rises to 40 μm² per μm³ by 5 eV. The sphere's plasmon needs ε₁ near −3.5 and a small ε₂.", "From 2.57 eV to 3.69 eV, ε₁ is negative for one polarisation and positive for another, and that is the widest of several such stretches. But to count as hyperbolic it has to be larger in size than ε₂ in both, and no such range is 0.05 eV wide. Within that stretch it comes nearest at 3.43 eV, where ε is −2.0 + 20i across c and 2.4 + 24i along c."]}, "run_times": {"this_property": ["r²SCAN single point with independent-particle optics (4 atoms, 968 k-points, 484-point k-mesh for the optics, 63 bands, k·p interpolation between the k-points): 39 s on 4 vCPUs (AMD EPYC)."]}}